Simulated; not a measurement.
{"series": "The residual resistivity of Ta (bcc) with I on sites of Ta", "what_changes": "their number", "about": "These values are gathered from the members' own records, and the series may have further members that aren't given here. A pair of members is compared in the methods that have both. The methods disagree on it if two put it in opposite orders, each by more than any stated margin, and it's otherwise too close to tell if one is within that margin. Signs are counted likewise. A percentage is null where the mean size is within the margin. Agreement between methods doesn't show that they're right.", "quantities": [{"quantity": "the residual resistivity, in µΩ·cm", "methods_and_checks": ["The Kubo–Greenwood formula on plane-wave DFT in VASP, with our own extrapolation from an added scattering rate η to none, in three random supercells of about 200 sites, with their atoms at rest after relaxations by a learned potential and then PBEsol. The cells' scatter leaves a value unsure by several per cent or more, in all the methods alike, so close members' order is unsure. We didn't calculate whether a crystal would hold so much disorder. We compared about 680 of our results with about 3 defects for each 100 sites, in PBEsol, with the dilute limit by another method and program, which they needn't match exactly. In hosts with ample carriers, about 530 defects with no spin gave a median of 0.99 times that limit, with four fifths between 0.78 and 1.22 times, and all between 0.3 and 2.5. Another 70 weak scatterers, whose limit is under 5 µΩ·cm, gave 0.8 to 2.3 times, and 34 that were run with spin 0.2 to 1.9. In semimetals and other hosts with few carriers, 46 gave 0.1 to 3.3 times. That leaves out the cases that we call unresolved and ten whose guests lay in another place, and no larger amount was compared. The functionals share these errors, so their spread is no bound on them. This method narrowly passed its lab check on crystals. r²SCAN (or PBEsol, for three with moments) was off by a factor of 1.32 on average, where our limit for passing is 1.35, against the measured residual resistivities of 21 crystals with 2 to 26% of vacancies or solutes. It gave 0.6 to 1.3 times the measured value, but 3.5 times for one nitride whose perfect crystal is unstable. It put in the right order all ten pairs that differ only in amount, and whose measured values differ by over 20%. None had interstitials or exchanged atoms, and none was of NiAl, TiN, Ru, Mo, Rh or Ir."], "members": [{"member": "3.0 for each 100 of all its sites", "r²SCAN": 22.0, "PBEsol": 21.0, "LDA": 20.8}, {"member": "6.0 for each 100 of all its sites", "r²SCAN": 45.3, "PBEsol": 42.4, "LDA": 41.7}], "agreement": {"margin": 2.0, "all methods": {"on_each_member's_sign": {"agree": 2, "disagree": 0}, "on_each_pair's_order": {"agree": 1, "disagree": 0}}, "PBEsol against r²SCAN": {"on_each_member's_sign": {"agree": 2, "disagree": 0}, "on_each_pair's_order": {"agree": 1, "disagree": 0}, "mean_difference": -1.95, "mean_absolute_difference_as_percent_of_the_mean_size": 5.8, "mean_absolute_difference_in_changes_between_members_as_percent_of_their_mean_size": 8.2}, "LDA against r²SCAN": {"on_each_member's_sign": {"agree": 2, "disagree": 0}, "on_each_pair's_order": {"agree": 1, "disagree": 0}, "mean_difference": -2.4, "mean_absolute_difference_as_percent_of_the_mean_size": 7.1, "mean_absolute_difference_in_changes_between_members_as_percent_of_their_mean_size": 10.3}}}]}